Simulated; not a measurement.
{"step": "CO* → C* + O*", "face": "β-Mo₂N(001)", "about": "Part of a network of reactions for the thermal atomic layer deposition of Mo2N on itself. The slab was cut from the crystal at rev-vdW-DF2's lattice (a = 4.244, c = 7.987 Å), and is 10.3 Å thick, with its lowest 67% of atoms held and Mo and N outermost. In rev-vdW-DF2 it had the lowest surface energy of 12 endings with the film's own formula, of 8 low-index faces that aren't polar, each in its smallest cell. In rev-vdW-DF2's tests of this slab with Cl, CO and an adatom, a finer k-mesh than the energies' moved an energy of adsorption by up to 0.03 eV (1.3%), a wider cell (where the site was the same) by 0.01 eV (0.4%), and more held layers by 0.01 eV (0.6%), where the percentages are of those energies' mean size. In rev-vdW-DF2 3.5% of the bulk crystal's phonon modes are imaginary, down to 125i cm⁻¹, so it may distort, though this slab didn't. By that functional's static energies this ending would take up more N wherever the film is stable, so a lone fragment here binds to a face that would probably be partly covered. Vibrations are taken on a rigid slab, so by the reduced mass the stretch of a bond to one of its N, other than H's, can be a quarter or more too low. The film is taken to be this form of the crystal, though it may grow in another, or be amorphous.", "method": "Plane-wave PAW DFT in our DFT code. rev-vdW-DF2 made the structures and vibrations, from starts that learned potentials proposed, and r²SCAN+rVV10, optB88-vdW and RPBE are single points on those structures. optB88-vdW is close kin to rev-vdW-DF2, so their agreement shows little, and RPBE has no dispersion, so it binds large fragments too weakly. A star marks what is adsorbed. Each fragment is alone in its cell on a clean face, where a film that grows is crowded and rough. Energies are electronic, with no zero-point energy unless they say so. The slab is Mo72N36, with its lowest 72 atoms held, in a cell of 1.08 nm² by 25 Å, with a dipole correction. Its k-mesh is 2×2 shifted for structures and 3×3 shifted for energies, which are extrapolated from a Gaussian smearing of 0.2 eV. Each energy had a search for lower electronic states. rev-vdW-DF2's also tested for a magnet, and the other methods have spin only where it found one. Wavenumbers are with the slab held still, so by the reduced mass the stretch of a bond to one of its atoms is too low, by up to about half where that atom is much the lighter. Reactants and products are each at their lowest found, and apart, from runs that aren't among those timed here. Free molecules and solids were relaxed in rev-vdW-DF2 too, in cells and meshes of their own, and each method has one cutoff for them and the slab. Atoms count as bonded within 1.22 times the sum of their covalent radii plus 0.1 Å, and hollows of different stacking aren't told apart.", "search": "The learned potential PET-MAD began 18 scans and 40 guesses with the bonds half made, and refined the lowest, which it also tried at 24 other places. Another learned potential climbed from 32 copies of the lowest tops. DFT tried 4 of the lowest paths, and a lower one may exist. Moves between sites and conformers are taken to be faster than the step. One calculator jumped between all these structures, which is the likely cause of any warning on its trajectory's energy.", "known_errors": ["Against 15 barriers of small molecules on Ru, Rh, Ir and NiAl, derived from measurements (three are those of functionals that match molecular beams, one of them RPBE), the mean absolute error was 0.41 eV (46% of the mean size) in rev-vdW-DF2, 0.50 (55%) in r²SCAN+rVV10, 0.35 (39%) in optB88-vdW and 0.16 (18%) in RPBE. On average rev-vdW-DF2 put the 7 from the gas 0.56 eV (77%) too low, the 5 splittings on the surface 0.29 eV (31%) too low and the 3 recombinations 0.28 eV (22%) too high. In rev-vdW-DF2, 29 differences between them of over 0.2 eV (0.87 on average) were 58% off, and 86% had the right sign. So rev-vdW-DF2 missed our pass mark (0.2 eV and 25%, with differences under 50% off and 85% right in sign). RPBE met it. Trends between faces are barely tested. No measured case had a halogen, a precursor or a large ligand, or was on Mo or a silicide.", "A random 162 steps were searched again on PET-MAD alone, about three times as hard and from another seed. In rev-vdW-DF2 its top was over 0.1 eV lower (about 14% of a typical barrier) in 24, and that much higher in 11. Only 10 of the lower ones were converged saddles that lead to the products, and those were at most 0.5 eV lower.", "As a test of the program alone, VASP made r²SCAN+rVV10 single points on the same structures for 1099 steps of smaller fragments without spin. Its barriers differed from our DFT code's by a mean 0.004 eV (0.6% of their mean size), and by at most 0.03."], "outcome": "The top is a saddle that was converged on DFT's forces, with a negative curvature along its mode. DFT relaxations from its two sides gave the structures before and after it. Those could stop at 0.05 eV/Å, so either may be a shelf and no true minimum.", "top_above_the_reactants_eV": {"rev-vdW-DF2": 1.04, "r²SCAN+rVV10": 1.1, "optB88-vdW": 1.05, "RPBE": 1.08, "range": "0.06 eV, 6% of their mean size (0.06 eV without RPBE)"}, "top_above_the_free_molecule_eV": {"rev-vdW-DF2": -0.99, "r²SCAN+rVV10": -1.06, "optB88-vdW": -0.88, "RPBE": -0.3, "range": "0.76 eV, 94% of their mean size (0.18 eV without RPBE)", "signs": "agree"}, "reaction_energy_eV": {"rev-vdW-DF2": -1.06, "r²SCAN+rVV10": -1.09, "optB88-vdW": -1.08, "RPBE": -0.82, "range": "0.27 eV, 27% of their mean size (0.03 eV without RPBE)", "signs": "agree"}, "rates": {"about": "By transition-state theory, at kT/h over the highest in free energy of the top and the two sides, with no tunnelling, diffusion or count of equivalent paths. Where two fragments meet, a constant is per site, and is to be multiplied by both coverages. The adsorbate's atoms vibrate harmonically on a rigid slab, with imaginary modes and those under 50 cm⁻¹ raised to that, which understates the entropy of what is loosely bound.", "°C": [200, 300, 400], "forward": {"rev-vdW-DF2_zero_point_change_to_the_top_eV": -0.04, "rev-vdW-DF2_prefactor_over_the_top_at_300_°C_per_s": "3.3e+12", "log10_rate_constant_per_s": {"rev-vdW-DF2": [1.8, 3.7, 5.0], "r²SCAN+rVV10": [1.2, 3.2, 4.6], "optB88-vdW": [1.7, 3.6, 5.0], "RPBE": [1.4, 3.3, 4.7], "range": [0.6, 0.5, 0.4], "range_without_RPBE": [0.6, 0.5, 0.4]}}, "backward": {"rev-vdW-DF2_zero_point_change_to_the_top_eV": -0.02, "rev-vdW-DF2_prefactor_over_the_top_at_300_°C_per_s": "7.7e+12", "log10_rate_constant_per_s": {"rev-vdW-DF2": [-9.4, -5.5, -2.7], "r²SCAN+rVV10": [-10.2, -6.1, -3.3], "optB88-vdW": [-9.6, -5.6, -2.9], "RPBE": [-7.2, -3.6, -1.2], "range": [3.0, 2.5, 2.1], "range_without_RPBE": [0.8, 0.6, 0.6]}}, "from_the_gas": {"about": "Of an ideal gas that is trapped at every collision, and then either leaves or takes this step, on 15 sites a nm².", "collisions_per_site_and_s_at_10_Pa": [15000.0, 14000.0, 13000.0], "log10_chance_per_collision": {"rev-vdW-DF2": [0.0, 0.0, 0.0], "r²SCAN+rVV10": [0.0, 0.0, 0.0], "optB88-vdW": [0.0, 0.0, 0.0], "RPBE": [-0.8, -1.2, -1.5], "range": [0.8, 1.2, 1.5], "range_without_RPBE": [0.0, 0.0, 0.0]}}}, "in_rev-vdW-DF2": {"apart": {"CO*": "C to 4 Mo; O to 1 Mo", "C*": "C to 5 Mo", "O*": "O to 3 Mo"}, "along_the_path": {"before": {"eV_against_the_top_on_the_structures_mesh": -1.06, "parting_C1–O2_Å": 1.28, "bonded": "C to 4 Mo; O to 1 Mo"}, "top": {"eV_against_the_top_on_the_structures_mesh": 0.0, "parting_C1–O2_Å": 1.83, "bonded": "C to 5 Mo; O to 1 Mo"}, "after": {"eV_against_the_top_on_the_structures_mesh": -1.8, "parting_C1–O2_Å": 3.17, "bonded": "C to 5 Mo; O to 1 Mo"}}, "at_the_top": {"bonds_to_the_slab_Å": {"C1–Mo(s)": [2.12, 2.12, 2.13, 2.19, 2.6], "O2–Mo(s)": [1.87]}, "bader_charge_e": -1.63, "bader_charges_e": {"C1": -0.87, "O2": -0.77}, "work_function_eV": {"clean": 4.15, "with_it": 4.59}, "d_band_centre_of_the_bonded_atoms_when_clean_eV": -0.33, "largest_move_of_a_slab_atom_Å": 0.25, "wavenumbers_cm-1": "535i 217 250 525 537 626", "structure_Å": "C1 0.00 0.00 0.46; O2 -1.00 -0.97 1.65; Mo(s) 0.02 0.03 -2.13; Mo(s) -1.46 -1.44 -0.10; Mo(s) 1.47 1.46 -0.23; Mo(s) -1.35 1.47 -0.25; Mo(s) 1.45 -1.37 -0.25"}}, "notes": ["No barrier was sought between the gas and its adsorbed state."], "run_times": ["a search for a fragment's poses with the learned potential PET-MAD (110 atoms): 181 s on 16 vCPUs (AMD EPYC).", "a search for a step's saddles with the learned potential PET-MAD (110 atoms): 1,759 s on 16 vCPUs (AMD EPYC).", "rev-vdW-DF2 search for a saddle and its ends in our DFT code, with the learned potential PET-MAD choosing the steps, 2 runs (110 atoms): 492 to 1,127 s each on 16 vCPUs (AMD EPYC).", "rev-vdW-DF2 relaxation of a slab in our DFT code (108 atoms): 56 s on 16 vCPUs (AMD EPYC).", "rev-vdW-DF2 single point on a slab in our DFT code, with a search for lower electronic states, 3 runs (108 to 110 atoms): 35 to 473 s each on 16 vCPUs (AMD EPYC, Intel Xeon).", "r²SCAN+rVV10 single point on a slab in our DFT code, with a search for lower electronic states, 2 runs (108 to 110 atoms): 332 to 382 s each on 16 vCPUs (Intel Xeon).", "optB88-vdW single point on a slab in our DFT code, with a search for lower electronic states, 2 runs (108 to 110 atoms): 106 to 247 s each on 16 vCPUs (AMD EPYC, Intel Xeon).", "RPBE single point on a slab in our DFT code, with a search for lower electronic states, 2 runs (108 to 110 atoms): 102 to 180 s each on 16 vCPUs (Intel Xeon).", "searches for saddles and their ends with a learned potential, and not DFT (110 atoms): 16 s on one shared H100.", "rev-vdW-DF2 force constants of an adsorbate by finite differences in our DFT code (110 atoms): 218 s on 16 vCPUs (AMD EPYC)."]}